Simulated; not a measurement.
{"formula": "Ba2BiSbO6", "space_group": "R-3", "property": "point defect", "of": {"defect": "O vacancy"}, "method": {"name": "HSE06 supercell at one k-point, with the atoms held where r²SCAN left them after a search in PBEsol, and corrected for its size", "program": "VASP 6.6.1, with our DFT code for the band gap and the permittivities, and pydefect 0.10.1 for the correction", "known_error": "Seven anion vacancies' levels were 0.5 eV from measured ones on average."}, "notes": ["Charges from +2 to −2 were calculated, in a supercell of 60 atoms whose images lie 10.4 Å apart. There, at one mean-value k-point, away from Γ, VASP relaxed 13 defect structures with PBEsol, and then, with r²SCAN, the best at each charge that the defect held. A relaxation stops, often at its first step in the second functional, once it is predicted to gain under 4 meV more in the first or 8 meV in the second, and that gain is counted. One that runs out of steps may have up to 50 meV left. The size correction (after Kumagai and Oba) uses a static permittivity of 29 to 35 by axis.", "In such a compound of Bi, HSE06's gap may be too wide as well as too narrow, and the levels' depths err with it.", "The remaining notes are on the crystal's structure and ground state.", "With spin–orbit coupling a gap in r²SCAN is usually too narrow, so it needn't be nearer the real one than the gap without."], "values": {"host_band_gap_eV": 2.87, "stable_charges": [2, 0, -2], "transition_levels": [{"charges": "+2/0", "above_valence_band_eV": 1.48, "below_conduction_band_eV": 1.38}, {"charges": "0/-2", "above_valence_band_eV": 2.49, "below_conduction_band_eV": 0.38}]}, "structure": {"cell": {"a": 6.08, "c": 14.73}, "sites": [["Ba", "6c", 0, 0, 0.251], ["Bi", "3a", 0, 0, 0], ["Sb", "3b", 0, 0, 0.5], ["O", "18f", 0.027, 0.4679, 0.2448]], "relaxed_in": "r²SCAN", "starting_structure": "a measured one from the Crystallography Open Database"}, "ground_state": {"method": "r²SCAN", "program": "our DFT code", "energy_above_hull_meV_per_atom": 0, "magnetic_order": "none"}, "notes_on_the_results": {"notes": ["VASP then ran HSE06 on five of the defect's structures and on the perfect cell, with the atoms held. Those are the states that were stable in r²SCAN or might become so, and the hybrid hasn't tested any other charge. The valence-band top is the perfect cell's highest level, moved by r²SCAN's step from its k-point to the true top, and the gap of 2.9 eV is HSE06's by our DFT code. These values leave out spin–orbit coupling, which narrows the ground state's gap by 0.27 eV.", "As the Fermi level rises through the gap, the defect's charge goes from +2 to 0, then −2. (+2/0) lies 1.48 eV above the valence-band top and 1.38 eV below the conduction-band bottom. It takes more than one electron at once (negative U), and there the charge +1 lies 0.24 eV higher. (0/−2) lies 2.49 eV above the valence-band top and 0.38 eV below the conduction-band bottom. It takes more than one electron at once (negative U), and there the charge −1 lies 0.14 eV higher.", "Counting from the valence-band top, the study from r²SCAN's energies, in the same gap, has (+2/0) at 1.45 eV; (0/−2) at 2.56 eV.", "At a charge of +2, its nearest Sb (at first 2.00 Å away) moves about 0.05 Å outwards, and its nearest Bi (at first 2.32 Å away) moves by under 0.05 Å on average. At a charge of 0, its nearest Sb (at first 2.00 Å away) moves about 0.15 Å inwards, and its nearest Bi (at first 2.32 Å away) moves by under 0.05 Å on average. At a charge of −2, its nearest Sb (at first 2.00 Å away) moves about 0.15 Å inwards, and its nearest Bi (at first 2.32 Å away) moves about 0.25 Å inwards.", "The remaining notes are on the crystal's structure and ground state.", "Without spin–orbit coupling, a wide gap in r²SCAN of an oxide of Bi is typically within about 10% of the measured edge of absorption."]}, "run_times": {"this_property": ["Our DFT code, r²SCAN single point (10 atoms, 4×4×4 k-mesh): 6 s on 4 vCPUs (AMD EPYC).", "Our DFT code, HSE06 single point with band energies (10 atoms, 4×4×4 k-mesh, bands at 2 k-points): 34 s on 16 vCPUs (AMD EPYC).", "Our DFT code, r²SCAN single point with band energies (10 atoms, 5×5×5 k-mesh, bands at 4 k-points): 9 s on 4 vCPUs (AMD EPYC).", "Our DFT code, r²SCAN DFPT Γ-point phonons, permittivity and Born charges with their ground state (10 atoms, 4×4×4 k-mesh, further k-points of its own for the field's response): 26 s on 16 vCPUs (AMD EPYC).", "pydefect, finite-size charge corrections, 18 runs: 1 to 3 s each on 4 vCPUs, summing to 36 s.", "Its runs, timed or not, include those on the perfect crystal, and the semilocal search for the defect's structures."]}}